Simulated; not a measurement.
{"formula": "Gd2Te4O11", "space_group": "C2/c", "property": "Mössbauer parameters", "of": {"nucleus": "155Gd"}, "method": {"name": "r²SCAN", "program": "dft", "known_error": "In our tests its isomer shifts missed 17 measured ones by 0.02 mm/s on average, of a range of 0.7."}, "notes": ["The parameters are for atoms at rest. Velocities are for the γ ray of 86.5 keV. The coupling is eQVzz, for the ground level's tabulated quadrupole moment Q of +1270 mb (Stone, IAEA, INDC(NDS)-0833, 2021).", "The isomer shift is against a source in SmPd₃, from the density at the nucleus by a straight line that is fitted to the measured shifts of 17 sites. Thirteen of those sites are in closely related silicides, and none is in an oxide. In our tests on three metals, Vzz was 0.4 to 1.6 times the measured one.", "Spin–orbit coupling is left out, which can move the gradients at and beside Gd and Te. In our tests it moved some heavy elements' by next to nothing, and Bi's in Bi₂Se₃ by over half.", "The gradients are those of the magnetic state, whose order, uneven filling of the orbitals or slight distortion can give a site a gradient or an asymmetry that the structure's symmetry forbids.", "Where the asymmetry is near 1, the signs and Vzz's axis say little.", "The remaining notes are on the crystal's structure and ground state.", "The gap in r²SCAN is typically 20 to 30% too narrow, by our tests.", "r²SCAN can choose the wrong magnetic order, or give one to a crystal that really has none."], "structure": {"cell": {"a": 12.508, "b": 5.176, "c": 16.238, "beta": 105.54}, "sites": [["Gd", "8f", 0.1184, 0.2477, 0.0369], ["Te", "8f", 0.1202, 0.2223, 0.6993], ["Te", "8f", 0.1298, 0.2196, 0.3738], ["O", "4e", 0, 0.6515, 0.25], ["O", "8f", 0.0244, 0.0854, 0.5976], ["O", "8f", 0.0716, 0.3866, 0.4546], ["O", "8f", 0.1462, 0.4462, 0.1683], ["O", "8f", 0.2076, 0.0428, 0.9453], ["O", "8f", 0.2472, 0.0658, 0.6267]], "relaxed_in": "r²SCAN", "starting_structure": "a measured one from the Crystallography Open Database"}, "values": {"sites": {"Gd": {"isomer_shift_mm_per_s": 0.56, "quadrupole_coupling_mm_per_s": 3.11, "Vzz_1e21_V_per_m2": 7.06, "asymmetry": 0.97}}}, "ground_state": {"method": "r²SCAN", "program": "dft", "energy_above_hull_meV_per_atom": 0, "magnetic_order": "antiferromagnetic"}, "notes_on_the_results": {"notes": ["At Gd the asymmetry is so near 1 that the quadrupole coupling and Vzz have no sign.", "No hyperfine field is given, since in our tests at Eu and Gd its contact part was 3 to 8 times the whole measured field."]}, "run_times": {"this_property": ["r²SCAN single point with electric field gradients (34 atoms, 98 k-points, spin-polarised): 2.5 min on 16 vCPUs (AMD EPYC)."]}}